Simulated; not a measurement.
{"formula": "ZrTaSe4", "space_group": "P2/m", "property": "electric field gradients and quadrupole couplings", "method": {"name": "r²SCAN+rVV10", "program": "dft", "known_error": "In our tests on 74 crystals, 83 quadrupole couplings of various elements lay typically 10% from the measured ones, and within 25% four times in five, though small ones can be far off."}, "notes": ["The gradients are for atoms at rest. Vzz is the tensor's principal value of largest size. A coupling is the size of eQVzz/h, for the isotope's tabulated quadrupole moment Q (Stone, IAEA, INDC(NDS)-0833, 2021). A site's number counts its element's sites in the structure's order.", "Spin–orbit coupling is left out, which can move the gradients at and beside Ta. In our tests it moved some heavy elements' by next to nothing, and Bi's in Bi₂Se₃ by over half."], "caution": "Some of these results are doubtful; see the notes after them.", "structure": {"cell": {"a": 6.3, "b": 3.617, "c": 6.228, "beta": 90.15}, "sites": [["Zr", "1a", 0, 0, 0], ["Ta", "1e", 0.5, 0.5, 0], ["Se", "2m", 0.3425, 0, 0.2562], ["Se", "2n", 0.1768, 0.5, 0.7394]], "relaxed_in": "r²SCAN+rVV10", "starting_structure": "a calculated one, made by putting other elements into a structure from the Materials Project or the Crystallography Open Database and relaxing it with the learned potential PET-OMat"}, "values": {"sites": {"Zr": {"Vzz_1e21_V_per_m2": -4.51, "asymmetry": 0.32, "isotope": "91Zr", "quadrupole_coupling_size_MHz": 19.2, "highest_NQR_line_MHz": 5.64}, "Ta": {"Vzz_1e21_V_per_m2": -14.6, "asymmetry": 0.35, "Vzz_axis": "along c", "isotope": "181Ta", "quadrupole_coupling_size_MHz": 1119, "highest_NQR_line_MHz": 237}, "Se1": {"Vzz_1e21_V_per_m2": -3.27, "asymmetry": 0.85}, "Se2": {"Vzz_1e21_V_per_m2": 3.35, "asymmetry": 0.14}}}, "ground_state": {"method": "r²SCAN+rVV10", "program": "dft", "energy_above_hull_meV_per_atom": 38, "magnetic_order": "none"}, "notes_on_the_results": {"notes": ["By Löwdin's projections, Ta's d orbitals hold 3.75 electrons, and dxy + dx²−y² − (dxz + dyz)/2 − dz² is −0.08, with z along the axis of Vzz. These counts move charge from anions to cations, so they compare only between sites with like neighbours, and to about 0.03 electron. A positive imbalance makes Vzz more positive, but uneven p orbitals, which aren't counted, often outweigh it.", "At Zr, Se1 and Se2, a coarser mesh of k-points may change the gradient by up to a quarter, or by 0.04 × 10²¹ V/m² where it is small.", "Where the asymmetry is near 1, Vzz's sign and axis say little."]}, "run_times": {"this_property": ["r²SCAN+rVV10 single point with electric field gradients, 2 runs (6 atoms): 16 s (1,260 k-points) and 25 s (2,800 k-points) on 16 vCPUs (AMD EPYC).", "r²SCAN+rVV10 single point (6 atoms, 576 k-points): 13 s on 16 vCPUs (AMD EPYC).", "Together these used 14 vCPU-minutes."]}}